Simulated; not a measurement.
{"formula": "Zn2In2Se5", "space_group": "R3m", "property": "spin–orbit splittings at the band edges", "method": {"name": "r²SCAN with spin–orbit coupling", "program": "dft", "known_error": "In our tests on 11 semiconductors with no atom heavier than tellurium, r²SCAN's split-off energies were typically 5% under the measured ones (in Carrier and Wei, arXiv:cond-mat/0403409), while its gaps are usually too narrow, and its spin splittings have had only one test against measurement (Sakano et al., arXiv:1205.3005)."}, "notes": ["The bands, and so the gap, were made self-consistent with spin–orbit coupling, with no atom moved.", "Coordinates of k are in the reciprocal axes of the conventional cell."], "caution": "Some of these results are doubtful; see the notes after them.", "structure": {"cell": {"a": 4.03, "c": 48.187}, "sites": [["Zn", "3a", 0, 0, 0], ["Zn", "3a", 0, 0, 0.1702], ["In", "3a", 0, 0, 0.406], ["In", "3a", 0, 0, 0.5856], ["Se", "3a", 0, 0, 0.0967], ["Se", "3a", 0, 0, 0.2236], ["Se", "3a", 0, 0, 0.3519], ["Se", "3a", 0, 0, 0.4888], ["Se", "3a", 0, 0, 0.9512]], "relaxed_in": "r²SCAN+rVV10", "starting_structure": "a calculated one from the Alexandria database"}, "values": {"r²SCAN_gap_without_the_coupling_eV": 0.16, "r²SCAN_gap_with_the_coupling_eV": 0.06, "valence_top_at": "Γ", "conduction_bottom_at": "Γ", "valence_spin_splitting_meV": 0, "valence_spin_splitting_coefficient_α_eV_Å": "under 0.05", "conduction_spin_splitting_meV": 0, "conduction_spin_splitting_coefficient_α_eV_Å": 0.4}, "ground_state": {"method": "r²SCAN+rVV10", "program": "dft", "energy_above_hull_meV_per_atom": 72, "magnetic_order": "none"}, "notes_on_the_results": {"notes": ["In so narrow a gap the coupling may have inverted the bands, which this calculation doesn't check.", "r²SCAN's gap with the coupling, 0.06 eV, is well under HSE06's with spin–orbit coupling, 0.41, which can make the spin splittings many times too large.", "Without the coupling, neither edge is a threefold level that lies clear of the other bands, so no split-off energy is given.", "Spins at the valence edge: the band's two branches lie within 1 meV of each other. Near the zone-boundary point k = (0, 0, 1.5) they have no splitting that is linear in k, or one with a coefficient under 0.05 eV Å.", "Spins at the conduction edge: the band's two branches lie within 1 meV of each other. Near Γ they part by 2αk, with a linear coefficient α of 0.40 eV Å across [0 0 1] and next to nothing along it. The spins circle round the point at right angles to k, in Rashba's pattern. Their component along any one axis makes up at most 50% of their squared length, with each direction of k weighted by its splitting squared. Rashba's pattern makes up 100% of the spins' squared length, with the same weights.", "The remaining notes are on the crystal's structure and ground state.", "In r²SCAN+rVV10, a gap as narrow as this crystal's is often half the real one, or less."]}, "run_times": {"this_property": ["r²SCAN single point, 2 runs (9 atoms): 7 s (49 k-points) and 14 s (196 k-points) on 4 vCPUs (AMD EPYC).", "r²SCAN single point with band energies, 2 runs (9 atoms, 121 k-points): 11 s (bands at 13 k-points) and 28 s (bands at 88 k-points) on 4 vCPUs (AMD EPYC).", "r²SCAN+SOC single point with band energies (9 atoms, 100 k-points, with a search for the band edges over many further k-points): 36 s on 16 vCPUs (AMD EPYC).", "Together these used 14 vCPU-minutes."]}}